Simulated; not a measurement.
{"subject": "Diffusion of one Al adatom on Co(10-10)", "series": ["Adatoms on Co(10-10), in which the adatom changes", "Al adatoms on metals' hcp (10-10) faces, in which the substrate's metal changes"], "substrate": "The cell has Co₆₄ and one adatom, in 10.06 × 8.18 Å at 90°, and is 23.1 Å high. It was cut from the hcp crystal (a = 2.516 Å in RPBE, and r²SCAN+rVV10's c/a of 1.626), with close-packed rows along x, and its lowest 24 atoms are held. In RPBE the slab's moments of over 0.3 μB are all parallel. The clean slab was relaxed in each semilocal method, also from one random shake, which found nothing lower by over 0.02 eV. No other reconstruction was tried, whatever the real face does.", "method": {"RPBE": "Plane-wave PAW in the DFT code, with a cutoff of 420 eV (the middle of a smooth one), 3 × 4 k-points shifted off Γ, Gaussian smearing of 0.15 eV extrapolated to zero, and a dipole correction. Spin is collinear, with a free moment. Each site and saddle is converged to 0.03 eV/Å on DFT's own forces, and each saddle's DFT curvature along its path is negative or nearly zero, unless a doubt says otherwise. Forces had an SCF tolerance of 1e-6 eV an atom, which is looser than the default. Each energy had the default, and the program's search for lower electronic states. In a magnetic slab that search keeps the order of the slab's moments.", "r²SCAN+rVV10": "Converged in the same way at its own lattice constant (-2.1%), with a cutoff of 510 eV. Its points began at RPBE's, and it had no search of its own for other sites or paths.", "search": "The learned potential PET-OMat-S v1.0.0, corrected to this case's 20 RPBE points, proposed the structures. From 8 unlike places it found 1 site and traced 2 paths between sites, and 1 exchange with one surface atom, of which DFT followed the lowest if it came within about 0.6 eV of the hops. Every energy here is DFT's, but which sites a saddle joins, and the stability of each point in other directions, rest on that corrected potential.", "left_out": "The energies have no zero-point or thermal part, and no spin–orbit coupling. The cell is neutral, and the surface has no defects but those named."}, "known_errors": ["Against 87 measured barriers on flat faces, mostly of metals, r²SCAN+rVV10's median error is 26% (0.08 eV), more often too high than too low, which misses our mark of 20%. Between cases that share an adatom or a substrate and differ by over 0.1 eV, it has the right order in 169 of 186 pairs, with a mean error of 47% of the mean difference. The measurements have errors too, and those of different laboratories sometimes differ severalfold. On the 67 that all three have, the median errors are 25% in r²SCAN+rVV10, 26% in PBEsol and 19% in RPBE.", "Against 26 measured adsorption energies of metal atoms, nearly all on metals, r²SCAN+rVV10's median error is 26% (0.53 eV; always guessing the measured median gives 15%), and it binds too strongly in 21. That misses our mark of 10%.", "A harder search from other starts, begun on another potential, was made for 24 random cases of this sort. It changed none of 31 barriers by over 0.03 eV, and 2 more had a value in only one of the searches. Rearranged structures are only met by chance, and it met one over 0.1 eV below the usual search's lowest in 1 of those cases. In one its lowest site was 1.6 eV (20%) higher.", "In 15 random cases on flat metals, two more layers with a finer k-mesh and more vacuum changed barriers by a mean of 0.01 eV (2% of their mean size) and at most 0.03 eV, and adsorption energies by a mean of 0.04 eV (1% or less of their mean size) and at most 0.14 eV. In 1 case the larger cell gave no barrier. In one more the two cells' lowest sites were unlike structures, 2.8 eV apart.", "In 11 random cases on flat metals, a wider cell changed barriers by a mean of 0.01 eV (3% of their mean size) and at most 0.07 eV, and adsorption energies by a mean of 0.04 eV (1% of their mean size) and at most 0.11 eV. In one more the two cells' lowest sites were unlike structures, 1.1 eV apart."], "meanings": "An adsorption energy is from the clean slab and the free atom, and is negative where the atom binds. A barrier for hopping is the highest saddle on the lowest route that was found from the adatom's lowest site to a copy of it, less that site's energy. A structure counts as rearranged, and not as a site, if an atom of the slab has left its place, or if the adatom lies over 2 Å below where it would touch the slab from above (by covalent radii). In an exchange the adatom takes a surface atom's place, and that atom becomes the adatom. Its barrier also counts from the lowest site.", "energies_eV": {"barrier for hopping, in the easiest direction": {"RPBE": 0.183, "r²SCAN+rVV10": 0.147}, "barrier for hopping, in any other direction": {"RPBE": 0.873, "r²SCAN+rVV10": 1.002}, "barrier for exchange with a surface atom": {"RPBE": 1.073, "r²SCAN+rVV10": 1.031}, "adsorption energy": {"RPBE": -3.675, "r²SCAN+rVV10": -4.314}}, "rates_per_second": {"about": "At 25, 100, 250 and 400 °C, for crossing one copy of that saddle from the site that its barrier counts from, by transition-state theory with no tunnelling or recrossing. Every method takes RPBE's prefactors, which treat the adatom alone, on a held slab, as a quantum harmonic oscillator. The prefactors haven't been checked against measurements, and an error of 0.1 eV in a barrier changes a rate 49-fold at 25 °C and 5.6-fold at 400 °C.", "hopping, in the easiest direction": {"prefactor": "5.3e12, 5.2e12, 5.2e12, 5.2e12 (from vibrations of 3.6, 5.5 and 7.9 THz at the site, and 3.6 and 8.3 THz across the saddle)", "note": "The barrier is under 3 kT from 400 °C in r²SCAN+rVV10. The motion is then no longer by separate hops, and the rate is only a scale.", "RPBE": "4.3e9, 1.8e10, 9.0e10, 2.2e11", "r²SCAN+rVV10": "1.7e10, 5.4e10, 2.0e11, 4.1e11"}, "hopping, in any other direction": {"prefactor": "5.2e12, 5.1e12, 5.0e12, 5.0e12 (from vibrations of 3.6, 5.5 and 7.9 THz at the site, and 4.2 and 7.4 THz across the saddle)", "RPBE": "9.0e-3, 8.3e0, 2.0e4, 1.5e6", "r²SCAN+rVV10": "6.0e-5, 1.5e-1, 1.1e3, 1.6e5"}, "exchange with a surface atom": {"prefactor": "5.3e12, 5.2e12, 5.2e12, 5.2e12 (assumed to be that for hopping in the easiest direction, so these rates may be tenfold off or more)", "RPBE": "3.9e-6, 1.7e-2, 2.4e2, 4.8e4", "r²SCAN+rVV10": "2.0e-5, 6.2e-2, 6.1e2, 9.9e4"}}, "routes_in_RPBE": {"barrier for hopping, in the easiest direction": "The route runs along the close-packed rows. On the corrected potential the route has 1 move, of 2.5 Å, and advances by (2.5, 0.0) Å.", "barrier for hopping, in any other direction": "The route runs across the close-packed rows. On the corrected potential the route has 1 move, of 4.1 Å, and advances by (0.0, -4.1) Å.", "barrier for exchange with a surface atom": "On the corrected potential the Co atom that is pushed out ends 4.3 Å from where the adatom was, across the close-packed rows."}, "sites_and_saddles_in_RPBE": {"lowest site": {"place": "a long bridge, in the trough", "nearest_neighbours_A": "2 Co at 2.45, 2 Co at 2.48", "height_over_the_clean_slab's_outermost_atom_A": 1.41, "most_displaced_atom_of_the_slab": "Co, by 0.06 Å", "adatom's_Bader_charge_e": 0.9, "adatom's_Hirshfeld_moment_muB_along_the_top_layer's": -0.06, "change_in_the_work_function_eV": -0.15, "atoms_around_the_adatom_A": "Al 0.00 0.00 0.00; Co 1.31 0.00 -2.07; Co -1.31 0.00 -2.07; Co 0.00 -2.06 -1.38; Co 0.00 2.06 -1.38; Co 2.50 -2.03 -1.39; Co -2.50 -2.03 -1.39; Co -2.50 2.03 -1.39; Co 2.50 2.03 -1.39"}, "saddle of the hop in the easiest direction": {"energy_over_the_lowest_site_eV": 0.183, "place": "a hollow of the trough", "nearest_neighbours_A": "1 Co at 2.29, 4 Co at 2.73", "height_over_the_clean_slab's_outermost_atom_A": 1.46, "most_displaced_atom_of_the_slab": "Co, by 0.21 Å", "adatom's_Bader_charge_e": 0.74, "adatom's_Hirshfeld_moment_muB_along_the_top_layer's": -0.15, "change_in_the_work_function_eV": -0.08, "adatom's_rough_share_of_the_motion_along_the_path": 0.89, "atoms_around_the_adatom_A": "Al 0.00 0.00 0.00; Co 0.00 0.00 -2.29; Co 1.23 -2.00 -1.39; Co -1.23 -2.00 -1.39; Co 1.23 2.00 -1.39; Co -1.23 2.00 -1.39; Co 2.49 0.00 -2.04; Co -2.50 0.00 -2.04; Co 0.00 -2.08 -3.54; Co 0.00 2.08 -3.54"}, "saddle of the hop in another direction": {"energy_over_the_lowest_site_eV": 0.873, "place": "a short bridge, on a row", "nearest_neighbours_A": "2 Co at 2.38", "height_over_the_clean_slab's_outermost_atom_A": 1.96, "most_displaced_atom_of_the_slab": "Co, by 0.05 Å", "adatom's_Bader_charge_e": 0.76, "adatom's_Hirshfeld_moment_muB_along_the_top_layer's": -0.05, "change_in_the_work_function_eV": -0.24, "adatom's_rough_share_of_the_motion_along_the_path": 0.96, "atoms_around_the_adatom_A": "Al 0.00 0.00 0.00; Co -1.30 0.00 -1.99; Co 1.30 0.00 -1.99; Co 0.00 -2.03 -2.55; Co 0.00 2.04 -2.56; Co 0.00 0.00 -4.08; Co -2.52 -2.05 -2.59; Co 2.52 -2.05 -2.59; Co -2.52 2.05 -2.59; Co 2.52 2.05 -2.59"}, "saddle of the exchange": {"energy_over_the_lowest_site_eV": 1.073, "nearest_neighbours_A": "2 Co at 2.38, 1 Co at 2.39", "height_over_the_clean_slab's_outermost_atom_A": 1.15, "most_displaced_atom_of_the_slab": "Co, by 1.24 Å, with its neighbours 2 Co at 2.30, 1 Al at 2.39, 2 Co at 2.64 Å", "adatom's_Bader_charge_e": 1.0, "adatom's_Hirshfeld_moment_muB_along_the_top_layer's": -0.08, "change_in_the_work_function_eV": -0.24, "adatom's_rough_share_of_the_motion_along_the_path": 0.31, "atoms_around_the_adatom_A": "Al 0.00 0.00 0.00; Co -1.33 0.70 -1.85; Co 1.34 0.70 -1.85; Co 0.00 -2.36 -0.34; Co 0.00 2.64 -1.11; Co -2.34 -1.40 -1.06; Co 2.35 -1.40 -1.06; Co -1.24 -1.44 -3.18; Co 1.25 -1.44 -3.18; Co -2.52 2.67 -1.13; Co 2.52 2.67 -1.13; Co 0.00 0.61 -3.96; Co -1.31 -3.53 -1.82; Co 1.31 -3.53 -1.82"}, "end of the exchange": {"nearest_neighbours_A": "2 Co at 2.51, 2 Co at 2.55, 1 Co at 2.57, 2 Co at 2.62, 2 Co at 2.63", "height_over_the_clean_slab's_outermost_atom_A": 0.21, "most_displaced_atom_of_the_slab": "Co, by 2.60 Å, with its neighbours 2 Co at 2.29, 1 Co at 2.30, 1 Al at 2.57 Å", "place": "in the place of the atom that it pushed out", "adatom's_Bader_charge_e": 1.32, "adatom's_Hirshfeld_moment_muB_along_the_top_layer's": -0.11, "change_in_the_work_function_eV": -0.31, "atoms_around_the_adatom_A": "Al 0.00 0.00 0.00; Co 1.29 1.99 -0.84; Co -1.29 1.99 -0.84; Co 2.54 -0.05 -0.20; Co -2.54 -0.05 -0.20; Co 0.00 -2.34 1.06; Co -1.32 -2.11 -0.80; Co 1.32 -2.11 -0.80; Co -1.26 -0.08 -2.30; Co 1.26 -0.08 -2.30; Co 0.00 1.98 -3.01; Co 0.00 -2.10 -3.01; Co 0.00 3.93 -0.22"}}, "clean_surface": {"work_function_eV": {"RPBE": 4.54, "r²SCAN+rVV10": 4.82}, "top_layer's_d_band_centre_from_the_Fermi_level_eV": {"RPBE": {"Co": -1.37}}, "largest_Hirshfeld_moment_of_an_atom_muB": {"RPBE": 1.88, "r²SCAN+rVV10": 1.96}}, "free_atom": {"moment_muB": {"RPBE": 1.0, "r²SCAN+rVV10": 1.0}}, "run_times": ["r²SCAN+rVV10 relaxation of a bulk metal in the DFT code (2 atoms): 14 s on 8 vCPUs (AMD EPYC).", "r²SCAN+rVV10 relaxation of a clean slab (64 atoms): 392 s on 16 vCPUs (AMD EPYC).", "RPBE relaxation of a bulk metal in the DFT code (2 atoms): 13 s on 8 vCPUs (AMD EPYC).", "RPBE relaxation of a clean slab, 2 runs (64 atoms): 38 to 169 s each on 16 vCPUs (AMD EPYC).", "search for sites and paths on the learned potential PET-OMat-S v1.0.0 (65 atoms): 70 s on 8 vCPUs (AMD EPYC).", "RPBE single points that steer the search in the DFT code, 4 runs (65 atoms): 12 to 17 s each on one H100.", "search for sites and paths on the learned potential PET-OMat-S v1.0.0, corrected to the DFT points so far, 2 runs (65 atoms): 177 to 179 s each on 8 vCPUs (AMD EPYC).", "RPBE points that settle a minimum, and its search for lower states, in the DFT code, 2 runs (65 atoms): 25 to 26 s each on one H100.", "RPBE points that settle a saddle, and its search for lower states, in the DFT code, 3 runs (65 atoms): 30 to 33 s each on one H100.", "RPBE single point of a clean slab, with the search for lower states, in the DFT code (64 atoms): 175 s on 16 vCPUs (AMD EPYC).", "RPBE states of a free atom in the DFT code (1 atoms): 41 s on 8 vCPUs (AMD EPYC).", "RPBE single points for the adatom's vibrations in the DFT code, 3 runs (65 atoms): 24 to 31 s each on one H100.", "r²SCAN+rVV10 single point of a clean slab, with the search for lower states, in the DFT code (64 atoms): 408 s on 16 vCPUs (AMD EPYC).", "r²SCAN+rVV10 states of a free atom in the DFT code (1 atoms): 249 s on 8 vCPUs (AMD EPYC).", "r²SCAN+rVV10 points that settle a minimum, and its search for lower states, in the DFT code (65 atoms): 34 s on one H100.", "r²SCAN+rVV10 points that settle a saddle, and its search for lower states, in the DFT code, 3 runs (65 atoms): 42 to 104 s each on one H100."]}